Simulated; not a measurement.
{"formula": "C15H8F5NO3", "space_group": "P2_1", "property": "refractive index and optical absorption", "method": {"name": "r²SCAN+rVV10 by independent particles, moved to HSE06's gap, without excitons, local fields, phonons or spin–orbit coupling", "program": "dft", "known_error": "In our tests on three crystals of molecules or rare-gas atoms the refractive index was 6 to 9% too high, partly because their relaxed cells are denser than the measured ones."}, "notes": ["Local fields, which are strong in a molecule or a molecular ion, would lower the index most along its bonds, and can halve the birefringence, though they hardly changed a carbonate's.", "The onsets rest on HSE06's gap, which is too narrow in such crystals, and leave out excitons, which lower a real edge and so take back much of that error, or reverse it. In our two tests, that gap lay 0.3 and 0.4 eV above the measured edge of absorption.", "Coordinates of k are in the reciprocal axes of the conventional cell.", "The remaining notes are on the crystal's structure and ground state.", "In a crystal of molecules, the gap in r²SCAN+rVV10 was typically 35 to 45% narrower than by G₀W₀ in our tests."], "structure": {"cell": {"a": 7.576, "b": 5.509, "c": 16.436, "beta": 104.61}, "sites": [["C", "2a", 0.1114, 0, 0.2583], ["C", "2a", 0.1233, 0.2248, 0.1271], ["C", "2a", 0.145, 0.9795, 0.3448], ["C", "2a", 0.1734, 0.1965, 0.2202], ["C", "2a", 0.2026, 0.8462, 0.6316], ["C", "2a", 0.2093, 0.1028, 0.0084], ["C", "2a", 0.2255, 0.889, 0.7167], ["C", "2a", 0.243, 0.1598, 0.3953], ["C", "2a", 0.2667, 0.6316, 0.6043], ["C", "2a", 0.274, 0.372, 0.2728], ["C", "2a", 0.3085, 0.3566, 0.3595], ["C", "2a", 0.3125, 0.7158, 0.7757], ["C", "2a", 0.3334, 0.7502, 0.8656], ["C", "2a", 0.3525, 0.4588, 0.6626], ["C", "2a", 0.3747, 0.4997, 0.748], ["H", "2a", -0.0119, 0.1507, 0.0999], ["H", "2a", 0.1267, 0.4149, 0.1093], ["H", "2a", 0.1345, 0.9801, 0.5863], ["H", "2a", 0.1749, 0.0543, 0.7382], ["H", "2a", 0.2494, 0.5998, 0.5377], ["H", "2a", 0.3824, 0.5984, 0.9078], ["H", "2a", 0.4016, 0.2916, 0.6417], ["H", "2a", 0.4401, 0.3648, 0.7938], ["O", "2a", 0.0987, 0.2363, 0.9656], ["O", "2a", 0.2507, 0.0866, 0.0921], ["O", "2a", 0.3153, 0.938, 0.9818], ["N", "2a", 0.2887, 0.9529, 0.8926], ["F", "2a", 0.0126, 0.828, 0.211], ["F", "2a", 0.0803, 0.792, 0.3798], ["F", "2a", 0.2732, 0.1453, 0.4784], ["F", "2a", 0.34, 0.5631, 0.2401], ["F", "2a", 0.404, 0.5278, 0.409]], "relaxed_in": "r²SCAN+rVV10", "starting_structure": "a measured one from the Crystallography Open Database"}, "values": {"refractive_index_at_long_wavelengths": 1.72, "electronic_permittivity": 2.95, "refractive_index_at_589_nm": 1.76, "refractive_index_at_589_nm_by_polarisation": {"nearly perpendicular to the bc plane": 1.56, "along b": 1.77, "at 6° from c": 1.94}, "birefringence_at_long_wavelengths": 0.332, "birefringence_at_589_nm": 0.382, "abbe_number": 21, "onset_of_direct_absorption_at_1_per_μm_eV": 4.46, "onset_above_band_gap_eV": 0.04, "onset_of_direct_absorption_at_10_per_μm_eV": 4.46, "direct_absorption_at_589_nm_per_μm": 0, "efficiency_of_an_ideal_solar_cell_0.5_μm_thick_by_direct_absorption_percent": 0.0}, "ground_state": {"method": "r²SCAN+rVV10", "program": "dft", "energy_above_hull_meV_per_atom": 396, "magnetic_order": "none"}, "notes_on_the_results": {"notes": ["Every transition is moved up by 0.84 eV, which makes the least direct gap 4.46 eV, as in HSE06. The band gap in HSE06 is 4.42 eV, and without phonons nothing is absorbed between the two.", "The transition across r²SCAN+rVV10's least direct gap, at the zone-boundary point k = (0, 0.5, 0.5), is allowed: its Kane energy 2|p|²/m is 1.07 eV, as a mean over polarisations. Several states lie at each end, and the Kane energy is summed over those at one end.", "Some polarisation reaches 1 per μm at 4.46 eV, and at 4.67 eV all of them do, a spread of 0.21 eV. The first polarisation lies at 3° from c and the last perpendicular to the bc plane, 88° apart.", "Up to 11 eV, the mean ε₂, smoothed by 0.1 eV, has peaks of 4.2 at 4.6 eV, 5.1 at 6.2 eV and 1.4 at 8.7 eV.", "The remaining notes are on the crystal's structure and ground state.", "Its volume ends 7% smaller than in the measured structure from which it began. The calculation leaves out thermal and zero-point expansion."]}, "run_times": {"this_property": ["HSE06 single point with band energies (64 atoms, 8 k-points, bands at 4 k-points): 49 s on 16 vCPUs (Intel Xeon).", "r²SCAN+rVV10 single point with independent-particle optics (64 atoms, 32 k-points, 16-point k-mesh for the optics, 284 bands, k·p interpolation between the k-points): 49 s on 16 vCPUs (AMD EPYC).", "r²SCAN+rVV10 single point with independent-particle optics (64 atoms, 32 k-points, 1 k-point for the optics, 98 empty bands): 2.0 min on 16 vCPUs (Intel Xeon).", "Together these used 58 vCPU-minutes."]}}